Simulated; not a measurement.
{"formula": "Rb3BAs2", "space_group": "C2/c", "property": "refractive index and optical absorption", "method": {"name": "r²SCAN+rVV10 by independent particles, moved to HSE06's gap, without excitons, local fields, phonons or spin–orbit coupling", "program": "dft", "known_error": "In our tests on 54 crystals with direct gaps over 1.2 eV, it missed the refractive index measured below the gap by 3% on average, while Abbe numbers were about a quarter too high, and absorption near the edge was often only half the measured."}, "notes": ["Local fields, which are strong in a molecule or a molecular ion, would lower the index most along its bonds, and can halve the birefringence.", "The onsets share the error of HSE06's gap. In our tests on 150 semiconductors to which it gave 1 to 4 eV, HSE06 missed the measured gap by 0.3 eV on average, and was up to about 1 eV too narrow in ionic ones.", "Coordinates of k are in the reciprocal axes of the conventional cell.", "The remaining notes are on the crystal's structure and ground state.", "The gap in r²SCAN+rVV10 is typically 20 to 30% too narrow, by our tests."], "caution": "Some of these results are doubtful; see the notes after them.", "values": {"refractive_index_at_long_wavelengths": 2.2, "electronic_permittivity": 4.83, "refractive_index_at_589_nm": 2.49, "refractive_index_at_589_nm_by_polarisation": {"along b": 2.09, "at 51° from c": 2.09, "at 30° from a": 3.16}, "birefringence_at_long_wavelengths": 0.643, "birefringence_at_589_nm": 1.07, "abbe_number": null, "onset_of_direct_absorption_at_1_per_μm_eV": 2.57, "onset_above_band_gap_eV": 0.45, "onset_of_direct_absorption_at_10_per_μm_eV": 2.69, "direct_absorption_at_589_nm_per_μm": 0, "efficiency_of_an_ideal_solar_cell_0.5_μm_thick_by_direct_absorption_percent": 9.1}, "structure": {"cell": {"a": 9.693, "b": 9.356, "c": 9.621, "beta": 111.25}, "sites": [["Rb", "4e", 0, 0.1502, 0.25], ["Rb", "8f", 0.2058, 0.447, 0.9833], ["B", "4e", 0, 0.7833, 0.25], ["As", "8f", 0.126, 0.2201, 0.6421]], "relaxed_in": "r²SCAN+rVV10", "starting_structure": "a calculated one from the Materials Project"}, "ground_state": {"method": "r²SCAN+rVV10", "program": "dft", "energy_above_hull_meV_per_atom": 0, "magnetic_order": "none"}, "notes_on_the_results": {"notes": ["Every transition is moved up by 0.39 eV, which makes the least direct gap 2.39 eV, as in HSE06. The band gap in HSE06 is 2.12 eV, and without phonons nothing is absorbed between the two.", "The transition across r²SCAN+rVV10's least direct gap, at a point near k = (0.58, 0, −0.46), is forbidden or nearly so: its Kane energy 2|p|²/m is under 0.01 eV. The first transition at that point whose mean Kane energy is 1 eV or more lies 0.27 eV higher.", "Some polarisation reaches 1 per μm at 2.55 eV, and at 2.76 eV all of them do, a spread of 0.21 eV. The first polarisation lies at 34° from a and the last along b, 90° apart.", "Up to 9 eV, the mean ε₂, smoothed, has peaks of 6.6 at 3.7 eV, 4.4 at 5.1 eV and 3.9 at 6.3 eV.", "The mean index rises by 0.5258 from 656 to 486 nm, for an Abbe number of 2.8, which doesn't count, since the crystal absorbs at or near those wavelengths.", "Sunlight (AM1.5G) offers 12.1 mA/cm² above the band gap of 2.12 eV, of which a film 500 nm thick on a mirror, with no reflection at its front, absorbs 5.5 by direct transitions. With only the radiative loss of a perfect absorber with that gap, a film's efficiency would be 9.1%.", "Spin–orbit coupling, which is left out, narrows the band gap by 0.06 eV, and may move the onsets by as much."]}, "run_times": {"this_property": ["HSE06 single point with band energies (12 atoms, 30 k-points, bands at 7 k-points): 29 s on 16 vCPUs (AMD EPYC).", "r²SCAN+rVV10 single point with independent-particle optics, 2 runs (12 atoms, 45 k-points): 29 s (1 k-point for the optics, 25 empty bands) and 6.5 min (70 empty bands) on 4 vCPUs (AMD EPYC).", "Together these used 36 vCPU-minutes."]}}